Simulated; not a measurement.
{"formula": "H3SI", "space_group": "R3m", "property": "effective masses", "method": {"name": "r²SCAN+rVV10 without spin–orbit coupling or phonons, as the bare bands' conductivity masses, averaged over each edge's carriers at 300 K", "program": "The DFT code and BoltzTraP2 26.3.1", "known_error": "We have no test on crystals of molecules, whose masses depend strongly on the functional, and whose real carriers often hop as small polarons."}, "notes": ["A carrier's mass is the harmonic mean over directions.", "The distance to the next band is the least at one k-point, among the states within 0.1 eV of the edge.", "Spin–orbit coupling on its heavy atoms can change the masses markedly.", "Coordinates of k are in the reciprocal axes of the conventional cell.", "The remaining notes are on the crystal's structure and ground state.", "In a crystal of molecules, the gap in r²SCAN+rVV10 was typically 35 to 45% narrower than by G₀W₀ in our tests.", "With spin–orbit coupling a gap in r²SCAN+rVV10 is usually too narrow, so it needn't be nearer the real one than the gap without."], "caution": "The crystal's structure or ground state is in some doubt; see the notes after the results.", "structure": {"cell": {"a": 5.877, "c": 8.8}, "sites": [["H", "9b", 0.117, 0.883, 0], ["S", "3a", 0, 0, 0.9172], ["I", "3a", 0, 0, 0.4513]], "relaxed_in": "r²SCAN+rVV10", "starting_structure": "a calculated one, made by putting other elements into a structure from the Materials Project or the Crystallography Open Database and relaxing it with the learned potential PET-OMat"}, "values": {"electron_mass_mₑ": 0.7, "electron_masses_by_direction_mₑ": {"in the ab plane": 0.6, "along c": 1.1}, "electron_density_of_states_mass_mₑ": 2.2, "effective_density_of_conduction_states_at_300_K_per_cm3": 8e+19, "conduction_bottom_at": "zone-boundary point k = (0, 0.5, 1)", "distance_to_the_next_conduction_band_eV": 0.08, "hole_mass_mₑ": 1.3, "hole_masses_by_direction_mₑ": {"in the ab plane": 1.2, "along c": 1.6}, "hole_density_of_states_mass_mₑ": 2.6, "effective_density_of_valence_states_at_300_K_per_cm3": 1.1e+20, "valence_top_at": "Γ", "distance_to_the_next_valence_band_eV": 0.05}, "ground_state": {"method": "r²SCAN+rVV10", "program": "dft", "energy_above_hull_meV_per_atom": 0, "magnetic_order": "none"}, "notes_on_the_results": {"notes": ["The remaining notes are on the crystal's structure and ground state.", "The crystal's relaxation moved far from the starting structure."]}, "run_times": {"this_property": ["r²SCAN+rVV10 single point with band energies, 5 runs (5 atoms, 108 k-points): from 8 s (bands at 85 k-points) to 14 s (bands at 320 k-points) on 4 vCPUs (Intel Xeon), summing to 59 s.", "BoltzTraP2, band interpolation and Boltzmann transport (5 atoms, 5 bands, 600 irreducible k-points): 6 s on 4 vCPUs (AMD EPYC).", "Together these used 4.3 vCPU-minutes."]}}